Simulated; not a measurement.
{"formula": "RhSbP", "space_group": "P2_1/c", "property": "Mössbauer parameters", "of": {"nucleus": "121Sb"}, "method": {"name": "r²SCAN", "program": "dft", "known_error": "In our tests its isomer shifts missed 16 measured ones by 0.5 mm/s on average, and its quadrupole couplings missed 83 measured ones of various elements, three of them Sb's, by 10% in the median."}, "notes": ["The parameters are for atoms at rest. Velocities are for the γ ray of 37.13 keV. The coupling is eQVzz, for the ground level's tabulated quadrupole moment Q of −543 mb (Stone, IAEA, INDC(NDS)-0833, 2021).", "The isomer shift is against InSb, from the density at the nucleus by a straight line that is fitted to the measured shifts of 16 sites. In our tests that line put InSb itself at +0.47 mm/s, and not at zero. How well it ranks similar crystals hasn't been tested.", "Spin–orbit coupling is left out, which can move the gradients at and beside Sb. In our tests it moved some heavy elements' by next to nothing, and Bi's in Bi₂Se₃ by over half.", "Where the asymmetry is near 1, the signs and Vzz's axis say little."], "caution": "The crystal's structure or ground state is in some doubt; see the notes after the results.", "values": {"sites": {"Sb": {"isomer_shift_mm_per_s": -0.28, "quadrupole_coupling_mm_per_s": 4.31, "Vzz_1e21_V_per_m2": 9.83, "asymmetry": 0.97}}}, "structure": {"cell": {"a": 6.239, "b": 6.199, "c": 6.256, "beta": 113.52}, "sites": [["Rh", "4e", 0.2058, 0.0158, 0.2032], ["Sb", "4e", 0.3421, 0.6237, 0.1402], ["P", "4e", 0.1488, 0.1364, 0.8273]], "relaxed_in": "r²SCAN", "starting_structure": "a calculated one from the Alexandria database"}, "ground_state": {"method": "r²SCAN", "program": "dft", "energy_above_hull_meV_per_atom": 0, "magnetic_order": "none"}, "notes_on_the_results": {"notes": ["At Sb the asymmetry is so near 1 that the quadrupole coupling and Vzz have no sign.", "By Löwdin's projections, Sb's valence shell holds 1.65 s and 3.15 p electrons, of which the p orbital along the axis of Vzz holds 1.12 electrons, and the two across it 1.01 each on average. These counts move charge from anions to cations, so they compare only between sites with like neighbours, and to about 0.03 electron. In our tests an imbalance of under 0.2 electron followed the gradient poorly. In a few test crystals an s electron was worth about −19 mm/s of shift, and a p electron +1.", "The remaining notes are on the crystal's structure and ground state.", "Without spin–orbit coupling, a narrow gap in r²SCAN of a compound of Sb, Te, Hg or Tl can be too wide as well as too narrow."]}, "run_times": {"this_property": ["r²SCAN single point with electric field gradients (12 atoms, 180 k-points): 16 s on 4 vCPUs (AMD EPYC).", "r²SCAN single point (12 atoms, 180 k-points): 29 s on 4 vCPUs (AMD EPYC).", "Together these used 3.0 vCPU-minutes."]}}